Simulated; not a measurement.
{"material": "amorphous SiO₂/largely crystalline HfO₂ with an oxide layer of 75% Dy and 25% Sc", "family": "dipole layers between amorphous silica and largely crystalline hafnia", "design": {"dopant": "Sc", "codopant": "Dy", "share": 75}, "added_cations_1e14_per_cm2": {"Dy": 5.44, "Sc": 1.81}, "method": "Learned potentials made this structure. NEP89 quenched the two films, and PET-MAD relaxed them, and then, with every mass set to 25 u, melted the middle of the stack at 5000 K, held it at 3200 K for 4.5 ps, cooled it to 1400 K in 9 ps and then to 100 K, and relaxed it. r²SCAN in our DFT code at 500 eV (PAW, Γ point, dipole correction) then relaxed it for up to 12 steps, towards 0.12 eV/Å. Atoms tagged 0 stayed where the potentials put them, and those tagged 2 moved as one body. The undoped stacks' and crystalline oxides' values were calculated beforehand in our DFT code, with the same PAW files. A threshold shift is the vacuum step of a blank, which is the same stack with a layer of HfO₂, less this stack's. The learned potential is poor for open 4f shells, so it melted Y in place of Dy, and only the DFT relaxation tells the two apart. There Dy is trivalent, with its 4f electrons held in the core, so their levels are left out of the gap.", "check_against_measurements": "This method missed its check: for six elements, differences between mean shifts were 0.32 V off, where 0.25 was allowed and predicting no change gives 0.44. That supports a large change's direction, and not its size. The other quantities are unchecked. Measured with Dy alone, in other stacks: about −0.25 V from a 1 nm cap, of which an unknown share reached the interface (Van Elshocht et al., Journal of Vacuum Science and Technology B 27, 209, 2009). Measured with Sc alone, in other stacks: −0.05 V for a whole film of its oxide, with fixed charge taken out (Adachi et al., ECS Transactions 11(4), 157, 2007).", "limits": "There is no silicon channel, gate metal or fixed charge, and the layer was put at the interface by hand. The potentials have no explicit long-range electrostatics. PET-MAD's energies favour large dipoles more than r²SCAN's do, so it probably exaggerates differences between layers. The slab's free faces can set its gap. The melt's height is fixed by an assumed volume for each oxide, which the added thickness mostly repeats.", "note": "This is one small glass. Its step scatters from glass to glass by 0.6 to 1.2 V, depending on the layer, so only the mean of many is a prediction. A state's shares are as our DFT code divides it among the atoms, and another division would give other shares.", "caution": "Some of these results are doubtful; see the notes after them.", "zero_of_the_shifts": "The blank only adds HfO₂ to HfO₂, which should shift nothing, yet its vacuum step lies 0.26 ± 0.05 V from that of the stack with no layer, for an unknown cause. So the zero of these shifts is unsure by about that much, and those from the blank were mostly more negative than the measured ones.", "threshold_shift_of_all_cells_V": {"mean": -0.432, "standard_error": 0.078, "cells": 127, "mean_from_the_stack_with_no_layer": -0.169}, "r2SCAN": {"vacuum_step_hafnia_less_silica_eV": 0.577, "slab_gap_eV": 3.32, "highest_filled_state_shares": {"O": 0.96, "Si": 0.0, "Hf": 0.04, "Dy": 0.0, "Sc": 0.0}, "lowest_empty_state_shares": {"O": 0.52, "Si": 0.07, "Hf": 0.22, "Dy": 0.06, "Sc": 0.13}, "threshold_shift_V": -1.928, "largest_force_left_eV_per_angstrom": 0.252, "dopants": {"Dy": {"effective_coordination_number": 5.11, "oxygen_bond_angstrom": 2.26, "share_of_its_oxygens_on_Si": 0.33, "share_of_its_oxygens_on_Hf": 0.75}, "Sc": {"effective_coordination_number": 4.46, "oxygen_bond_angstrom": 2.05, "share_of_its_oxygens_on_Si": 0.4, "share_of_its_oxygens_on_Hf": 0.7}}, "Si_O_Si_bridges": 43, "oxygens_on_one_Si": 10, "O_O_bonds": 0}, "structure_from_the_learned_potentials": {"cell_angstrom": [10.5, 10.5, 29.0], "elements": "O O O O Si O O Si O Si O Si O O O O O Si Si O O Si Si Si O Si O O O Si O O O Si Si O O O Si O Si O O Si O Si O O Si O O O O O Si O O O O O O Si O Si Si O O O Si O O Si O O Hf O O O O O Hf O Hf Hf O O O Hf Hf O Hf Hf O O Hf Hf O O O O O O O O O Hf O O Hf Hf O O O O O O O Hf O O O Hf Hf Hf O Hf Hf O O O Hf O O O Hf O O O Hf O Hf O Hf O Dy O O Dy Dy Sc O O O O O O Dy O O Dy O Dy O Sc", "tags": "11101010110011101010101001111111010100000111000000000001100111001111000111221212221211212222211111112212122121221211212111211122221221122111212211111111111111111111", "positions_angstrom": [[2.824, 5.653, 11.433], [8.236, 8.198, 9.944], [9.714, 2.088, 12.134], [5.884, 2.443, 5.548], [0.767, 1.657, 11.58], [0.564, 1.267, 5.463], [7.136, 2.25, 12.498], [8.22, 1.629, 8.348], [8.863, 5.856, 9.149], [2.844, 5.783, 13.094], [4.979, 0.571, 7.313], [3.121, 4.092, 7.731], [9.634, 9.034, 12.368], [0.323, 8.834, 9.974], [9.753, 6.681, 11.443], [8.508, 2.124, 5.308], [10.358, 0.225, 14.625], [9.2, 8.319, 5.925], [1.527, 8.203, 9.051], [8.0, 7.351, 5.319], [5.566, 0.934, 9.855], [5.835, 0.018, 8.566], [9.602, 8.252, 10.906], [1.862, 1.843, 8.825], [3.276, 1.653, 5.679], [4.425, 7.877, 9.088], [8.299, 1.954, 9.935], [3.104, 4.821, 9.18], [0.489, 4.582, 10.418], [1.897, 5.362, 10.124], [8.516, 4.229, 11.216], [1.341, 6.646, 9.389], [7.012, 6.582, 7.596], [9.509, 5.319, 10.522], [3.934, 6.487, 6.218], [3.026, 8.641, 9.521], [9.583, 1.3, 7.545], [5.411, 6.386, 5.523], [4.66, 1.943, 6.498], [0.157, 7.94, 5.276], [6.974, 6.236, 5.995], [1.078, 0.192, 12.233], [3.19, 1.954, 9.736], [8.327, 2.609, 11.408], [1.915, 0.639, 7.734], [9.534, 1.0, 5.941], [1.792, 3.168, 7.863], [2.84, 7.321, 5.358], [8.152, 7.243, 8.556], [7.395, 0.229, 8.16], [2.162, 9.77, 5.472], [4.149, 7.168, 7.659], [7.429, 4.682, 5.676], [3.195, 5.057, 6.443], [1.643, 8.293, 5.856], [4.488, 1.773, 12.032], [4.99, 6.954, 10.271], [9.048, 9.944, 5.674], [7.467, 2.858, 7.59], [6.132, 6.039, 12.712], [5.321, 3.562, 10.384], [5.739, 1.349, 12.958], [4.41, 3.12, 7.587], [1.981, 0.748, 6.088], [4.628, 2.115, 10.451], [0.71, 1.608, 9.949], [5.585, 8.972, 8.825], [1.65, 2.76, 12.282], [7.337, 3.072, 5.982], [9.196, 7.953, 7.528], [1.437, 8.235, 7.452], [0.308, 9.801, 13.347], [6.537, 4.056, 15.422], [0.386, 8.445, 20.021], [2.143, 0.505, 23.296], [0.391, 6.903, 23.72], [2.075, 3.346, 15.338], [2.147, 9.751, 21.712], [8.615, 8.547, 17.436], [5.644, 9.759, 21.708], [9.142, 0.506, 23.294], [5.644, 7.232, 21.909], [9.238, 9.291, 19.141], [5.643, 0.508, 23.293], [7.632, 7.743, 14.287], [1.013, 2.044, 17.558], [5.643, 1.982, 21.903], [4.045, 3.587, 15.291], [7.395, 8.345, 22.192], [7.394, 4.463, 23.665], [5.643, 5.758, 23.297], [0.395, 3.091, 22.194], [3.895, 4.462, 23.669], [7.339, 2.696, 17.584], [7.071, 8.516, 16.238], [0.957, 0.417, 16.398], [3.893, 4.584, 13.44], [3.946, 8.483, 20.024], [9.81, 2.887, 15.611], [2.765, 10.257, 15.987], [0.394, 4.461, 23.666], [9.144, 7.227, 21.9], [0.649, 9.524, 17.7], [7.397, 6.905, 23.719], [7.452, 8.689, 19.975], [7.394, 3.095, 22.192], [2.144, 7.224, 21.906], [5.622, 8.838, 17.656], [3.892, 8.343, 22.196], [0.496, 4.071, 16.892], [7.394, 9.713, 23.667], [0.392, 9.71, 23.663], [3.89, 2.98, 19.962], [2.144, 1.974, 21.905], [5.495, 4.842, 18.396], [7.153, 6.399, 16.328], [3.892, 6.904, 23.724], [5.654, 9.432, 19.573], [9.145, 1.977, 21.905], [3.833, 5.483, 16.124], [2.812, 7.479, 17.837], [2.105, 2.328, 19.311], [3.893, 3.094, 22.194], [3.616, 5.626, 18.036], [0.346, 2.814, 20.064], [2.118, 9.01, 19.224], [2.143, 5.754, 23.298], [5.643, 4.51, 21.71], [3.893, 1.654, 23.72], [3.895, 9.712, 23.669], [8.988, 2.61, 19.245], [7.393, 1.656, 23.718], [9.141, 9.754, 21.709], [0.384, 5.791, 15.975], [5.577, 2.736, 18.908], [9.145, 4.504, 21.708], [0.394, 1.652, 23.724], [2.136, 4.331, 18.24], [7.176, 5.654, 14.358], [9.067, 0.706, 18.828], [9.143, 5.757, 23.292], [5.523, 0.736, 18.777], [0.395, 8.34, 22.191], [2.146, 4.503, 21.713], [3.016, 8.022, 15.537], [3.518, 7.2, 13.486], [7.257, 3.022, 20.07], [10.132, 6.89, 14.294], [5.635, 8.261, 13.115], [4.98, 5.242, 11.273], [7.052, 0.066, 15.926], [6.068, 10.304, 12.805], [2.574, 0.418, 19.071], [5.043, 8.702, 15.154], [4.478, 2.547, 17.034], [5.326, 1.838, 14.488], [7.727, 2.093, 15.529], [8.966, 5.075, 13.897], [9.327, 4.267, 18.056], [0.399, 3.614, 13.796], [1.295, 5.637, 13.477], [4.918, 0.335, 16.504], [1.091, 8.572, 14.092], [7.287, 4.781, 17.397]]}, "structure_after_r2SCAN": {"cell_angstrom": [10.5, 10.5, 29.0], "elements": "O O O O Si O O Si O Si O Si O O O O O Si Si O O Si Si Si O Si O O O Si O O O Si Si O O O Si O Si O O Si O Si O O Si O O O O O Si O O O O O O Si O Si Si O O O Si O O Si O O Hf O O O O O Hf O Hf Hf O O O Hf Hf O Hf Hf O O Hf Hf O O O O O O O O O Hf O O Hf Hf O O O O O O O Hf O O O Hf Hf Hf O Hf Hf O O O Hf O O O Hf O O O Hf O Hf O Hf O Dy O O Dy Dy Sc O O O O O O Dy O O Dy O Dy O Sc", "tags": "11101010110011101010101001111111010100000111000000000001100111001111000111221212221211212222211111112212122121221211212111211122221221122111212211111111111111111111", "positions_angstrom": [[2.688, 5.701, 11.397], [8.186, 8.198, 9.918], [9.772, 2.118, 12.105], [5.884, 2.443, 5.548], [0.806, 1.658, 11.57], [0.564, 1.267, 5.463], [7.221, 2.178, 12.419], [8.22, 1.629, 8.348], [8.822, 5.829, 9.114], [2.952, 5.849, 13.02], [4.979, 0.571, 7.313], [3.121, 4.092, 7.731], [9.541, 9.128, 12.228], [0.294, 8.842, 9.918], [9.78, 6.706, 11.331], [8.508, 2.124, 5.308], [10.109, 0.25, 14.499], [9.2, 8.319, 5.925], [1.501, 8.19, 9.042], [8.0, 7.351, 5.319], [5.577, 0.934, 9.84], [5.835, 0.018, 8.566], [9.574, 8.262, 10.852], [1.862, 1.843, 8.825], [3.276, 1.653, 5.679], [4.397, 7.886, 9.094], [8.352, 1.976, 9.905], [3.091, 4.818, 9.179], [0.446, 4.562, 10.36], [1.843, 5.361, 10.078], [8.527, 4.243, 11.239], [1.296, 6.62, 9.298], [7.012, 6.582, 7.596], [9.49, 5.334, 10.492], [3.934, 6.487, 6.218], [2.991, 8.631, 9.519], [9.583, 1.3, 7.545], [5.411, 6.386, 5.523], [4.66, 1.943, 6.498], [0.157, 7.94, 5.276], [6.974, 6.236, 5.995], [1.073, 0.199, 12.254], [3.201, 1.938, 9.707], [8.4, 2.613, 11.374], [1.915, 0.639, 7.734], [9.534, 1.0, 5.941], [1.792, 3.168, 7.863], [2.84, 7.321, 5.358], [8.152, 7.243, 8.556], [7.395, 0.229, 8.16], [2.162, 9.77, 5.472], [4.149, 7.168, 7.659], [7.429, 4.682, 5.676], [3.195, 5.057, 6.443], [1.643, 8.293, 5.856], [4.541, 1.787, 11.983], [4.956, 6.997, 10.296], [9.048, 9.944, 5.674], [7.467, 2.858, 7.59], [6.327, 5.889, 12.393], [5.34, 3.548, 10.272], [5.838, 1.225, 12.771], [4.41, 3.12, 7.587], [1.981, 0.748, 6.088], [4.638, 2.122, 10.403], [0.719, 1.576, 9.935], [5.555, 8.979, 8.81], [1.73, 2.789, 12.154], [7.337, 3.072, 5.982], [9.196, 7.953, 7.528], [1.437, 8.235, 7.452], [0.154, 9.805, 13.266], [6.948, 3.826, 14.981], [0.509, 8.012, 19.54], [2.286, 0.023, 22.812], [0.534, 6.422, 23.236], [2.226, 3.267, 15.074], [2.29, 9.27, 21.228], [9.002, 8.164, 16.708], [5.787, 9.277, 21.225], [9.285, 0.025, 22.81], [5.787, 6.75, 21.425], [9.422, 8.822, 18.57], [5.786, 0.027, 22.809], [7.618, 7.656, 13.934], [1.18, 1.678, 17.13], [5.786, 1.5, 21.419], [4.154, 3.391, 14.974], [7.537, 7.864, 21.708], [7.537, 3.982, 23.182], [5.786, 5.277, 22.813], [0.538, 2.61, 21.71], [4.038, 3.981, 23.185], [7.529, 2.323, 17.13], [7.138, 8.307, 15.826], [1.12, 0.035, 16.034], [3.992, 4.585, 13.164], [4.137, 8.057, 19.577], [9.957, 2.958, 15.283], [2.974, 10.079, 15.604], [0.536, 3.98, 23.182], [9.287, 6.745, 21.416], [0.912, 9.038, 17.231], [7.54, 6.424, 23.235], [7.609, 8.291, 19.362], [7.537, 2.614, 21.708], [2.286, 6.743, 21.422], [5.66, 8.494, 17.214], [4.035, 7.862, 21.712], [0.652, 3.782, 16.755], [7.537, 9.232, 23.183], [0.535, 9.229, 23.179], [4.071, 2.547, 19.556], [2.286, 1.493, 21.421], [5.734, 4.519, 17.998], [7.486, 6.162, 15.967], [4.034, 6.423, 23.24], [5.801, 9.099, 19.111], [9.288, 1.496, 21.421], [4.131, 5.241, 15.818], [2.998, 7.146, 17.466], [2.293, 1.931, 18.902], [4.036, 2.613, 21.71], [3.834, 5.321, 17.72], [0.497, 2.373, 19.583], [2.292, 8.616, 18.87], [2.286, 5.273, 22.814], [5.786, 4.028, 21.227], [4.036, 1.173, 23.236], [4.038, 9.231, 23.185], [9.125, 2.137, 18.807], [7.535, 1.174, 23.234], [9.284, 9.273, 21.225], [0.62, 5.62, 16.216], [5.745, 2.436, 18.5], [9.287, 4.022, 21.224], [0.536, 1.171, 23.24], [2.401, 3.97, 17.945], [7.462, 5.526, 14.005], [9.309, 0.239, 18.289], [9.286, 5.276, 22.808], [5.684, 0.417, 18.336], [0.537, 7.859, 21.707], [2.289, 4.022, 21.229], [3.268, 7.886, 15.309], [3.745, 7.23, 13.204], [7.414, 2.518, 19.633], [10.165, 7.01, 15.027], [5.793, 8.14, 12.722], [4.947, 5.185, 11.216], [7.265, -0.204, 15.626], [6.2, 10.223, 12.45], [2.738, 0.019, 18.632], [5.225, 8.624, 14.78], [4.574, 2.343, 16.684], [5.478, 1.617, 14.32], [8.075, 1.763, 15.081], [9.365, 5.35, 13.793], [9.436, 3.903, 17.818], [0.585, 3.864, 13.653], [1.579, 5.881, 13.798], [5.109, 0.168, 16.109], [0.963, 8.691, 14.165], [7.517, 4.421, 16.944]]}, "notes_on_the_results": {"known_limit": "Where our DFT code holds a lanthanide's 4f shell in the core, it uses pslibrary's PAW files with an added f projector. That projector was set by agreement with VASP, so a repeat in VASP isn't wholly independent. "}, "run_times": ["melt and quench of 2 cells with the learned potential PET-MAD, 64 runs (164 atoms): 2,870 to 5,125 s each on 4 vCPUs (AMD EPYC).", "r²SCAN relaxation in our DFT code, 128 runs (164 atoms): 122 to 1,159 s each on 16 vCPUs (AMD EPYC, Intel Xeon).", "HSE06 single point in our DFT code, 4 runs (164 atoms): 461 to 818 s each on 16 vCPUs (AMD EPYC, Intel Xeon)."]}